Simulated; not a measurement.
{"material": "amorphous Fe₇₁Hf₁₄Co₉Si₆", "nominal_atomic_percent": {"Co": 9.0, "Fe": 71.0, "Hf": 14.0, "Si": 6.0}, "how_its_cells_were_made": "The learned potential PET-OMat-S 1.0 cooled 4 melts of about 100 atoms (starting temperature 1900 to 2100 K) at 21 to 23 K/ps, with its pressure corrected to DFT's, to 45% of their starting temperature, and then to 300 K in a few ps. VASP, in r²SCAN at one k-point, with collinear spin from a ferromagnetic start, then relaxed each glass's atoms and volume at 0 K. So fast a quench leaves more disorder than a real glass has, and the composition may really crystallise or unmix.", "cell": "Number 4 of 4. One cell's values scatter about the glass's.", "atoms_in_the_cell": {"Co": 10, "Fe": 72, "Hf": 14, "Si": 6}, "structure": {"method": "A learned potential's quench, relaxed in r²SCAN by VASP.", "cubic_cell_side_angstrom": 11.012, "positions_angstrom": {"Co": [[10.77, 4.21, 8.89], [4.24, 3.46, 7.79], [9.03, 6.3, 5.77], [4.66, 2.63, 2.01], [6.07, 4.37, 0.07], [6.06, 10.25, 9.39], [5.68, 10.22, 5.82], [0.51, 2.3, 7.62], [3.71, 7.07, 7.52], [8.22, 4.06, 10.1]], "Fe": [[8.38, 1.14, 2.41], [3.96, 4.86, 1.53], [1.47, 7.8, 7.04], [6.06, 6.23, 7.28], [5.93, 8.71, 7.46], [2.38, 1.46, 0.5], [4.85, 7.9, 5.31], [2.26, 3.16, 9.15], [9.42, 10.27, 1.27], [6.8, 2.44, 0.98], [4.92, 1.53, 4.35], [3.39, 2.95, 5.51], [10.19, 8.52, 6.32], [8.36, 6.06, 3.31], [8.69, 10.12, 9.83], [10.55, 4.67, 3.54], [7.39, 9.87, 2.64], [9.62, 8.14, 0.06], [2.54, 1.42, 7.11], [9.01, 2.59, 8.27], [2.69, 8.16, 9.63], [2.85, 8.8, 2.91], [1.05, 8.93, 4.65], [1.31, 10.78, 2.57], [10.25, 6.27, 1.72], [1.7, 0.43, 9.18], [6.29, 5.97, 4.71], [4.16, 3.12, 10.68], [0.86, 7.19, 0.22], [0.19, 8.67, 2.11], [9.4, 2.39, 4.26], [8.39, 5.04, 7.74], [2.39, 4.79, 3.87], [5.17, 8.0, 9.62], [4.95, 0.88, 0.24], [4.16, 5.48, 5.77], [8.0, 6.04, 0.81], [3.98, 1.29, 9.14], [6.9, 6.15, 9.65], [10.35, 0.47, 8.66], [4.7, 4.06, 3.88], [8.6, 3.72, 2.13], [3.6, 0.25, 2.29], [0.49, 6.1, 5.26], [2.62, 7.17, 5.07], [5.95, 0.63, 2.42], [10.13, 4.21, 0.41], [9.97, 1.27, 6.22], [10.1, 3.97, 6.33], [6.86, 2.71, 3.62], [1.36, 6.09, 9.22], [6.34, 4.92, 2.39], [0.76, 10.49, 6.73], [0.81, 0.95, 4.74], [0.87, 3.19, 4.96], [5.24, 9.7, 3.69], [8.07, 4.36, 4.86], [4.25, 6.63, 3.16], [6.59, 1.7, 9.52], [6.5, 7.52, 2.7], [1.93, 9.5, 0.57], [0.42, 2.36, 10.27], [5.93, 3.87, 6.11], [9.82, 6.11, 9.92], [10.57, 6.32, 7.56], [7.35, 0.45, 4.64], [7.8, 2.38, 6.2], [2.61, 2.29, 3.17], [3.14, 7.08, 0.8], [10.2, 7.49, 4.03], [7.28, 8.4, 0.21], [1.45, 6.71, 2.81]], "Hf": [[1.89, 4.76, 6.98], [5.37, 1.31, 6.98], [8.29, 7.83, 8.33], [9.04, 1.68, 10.81], [9.84, 10.41, 4.06], [8.1, 10.74, 7.32], [0.01, 2.05, 2.17], [7.59, 8.41, 5.09], [4.01, 5.5, 9.55], [4.95, 9.21, 1.16], [1.63, 4.5, 0.69], [3.08, 10.77, 4.85], [0.15, 8.89, 9.05], [3.48, 9.7, 7.57]], "Si": [[3.66, 10.27, 10.14], [7.13, 10.92, 0.46], [5.53, 6.59, 0.68], [8.78, 8.14, 2.28], [6.37, 3.97, 8.59], [0.24, 0.07, 0.08]]}}, "density": {"method": "The volume that VASP's r²SCAN gave after the learned potential's quench.", "known_error": "Against 31 measured amorphous metals it was 3% high on average, and its root-mean-square error in a change was 9%.", "g_per_cm3": 9.05}}